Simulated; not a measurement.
{"formula": "Tb2Au2Sn", "space_group": "P4/mbm", "property": "Bader charges", "method": {"name": "r²SCAN, with Bader's analysis of the density", "program": "our DFT code", "known_error": "In our tests on ten compounds of lanthanides with 4f in the core, our DFT code's charge on the lanthanide was 0.03 to 0.08 e higher than VASP's, and no other element's differed by more."}, "notes": ["A Bader charge is not an oxidation state: in a salt it's usually smaller, and in an alloy it also counts how the atoms share the space.", "Our own script averages the atoms' charges, and gives any maximum of the density on a bond between two like atoms of a non-metal or metalloid to those atoms.", "Electrons between the atoms, as in an electride, count as an atom's unless the density has a maximum there.", "The values leave out spin–orbit coupling.", "The remaining notes are on the crystal's structure and ground state.", "Tb is calculated as trivalent, with its 4f electrons held in the core, so their moment and levels are left out. Its PAW file is pslibrary's, regenerated with an added f projector that was set by agreement with VASP.", "The ground state's values with spin–orbit coupling are our DFT code's without it, plus the changes that VASP finds in r²SCAN, since our DFT code can't add it with our PAW files that hold 4f electrons in the core."], "values": {"mean_charges_e": {"Tb": 1.65, "Au": -1.42, "Sn": -0.46}, "mean_basin_volumes_Å3": {"Tb": 17.1, "Au": 26.8, "Sn": 29.5}}, "structure": {"cell": {"a": 7.87, "c": 3.787}, "sites": [["Tb", "4g", 0.1706, 0.6706, 0], ["Au", "4h", 0.3727, 0.8727, 0.5], ["Sn", "2b", 0, 0, 0.5]], "relaxed_in": "r²SCAN", "starting_structure": "a calculated one from the Materials Project"}, "ground_state": {"method": "r²SCAN", "program": "our DFT code", "energy_above_hull_meV_per_atom": 41, "magnetic_order_without_4f_moments": "none"}, "run_times": {"this_property": ["Our DFT code, r²SCAN single point with Bader charges (10 atoms, 400 k-points): 34 s on 4 vCPUs (AMD EPYC)."]}}